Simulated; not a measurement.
{"material": "amorphous B₆₂Ca₂₁Si₁₇ oxynitride with 32% N", "nominal_atomic_percent": {"B": 27.24, "Ca": 9.23, "N": 17.94, "O": 38.12, "Si": 7.47}, "how_its_cells_were_made": "The learned potential PET-MAD-S 1.6 cooled 6 melts of about 99 atoms (starting temperature 2900 to 3600 K) at 79 to 100 K/ps, with its pressure corrected to DFT's, to 45% of their starting temperature, and then to 300 K in a few ps. VASP, in r²SCAN+rVV10 without spin, then relaxed each glass's atoms and volume at 0 K. Springs kept the hot anions from pairing. So fast a quench leaves more disorder than a real glass has, and the composition may really crystallise or unmix.", "caution": "Some of these results are doubtful; see the notes after them.", "cell": "Number 3 of 6. One cell's values scatter about the glass's.", "atoms_in_the_cell": {"B": 27, "Ca": 9, "N": 17, "O": 38, "Si": 7}, "structure": {"method": "A learned potential's quench, last relaxed in r²SCAN+rVV10 by our DFT code.", "cubic_cell_side_angstrom": 10.479, "positions_angstrom": {"B": [[0.63, 2.07, 0.89], [9.69, 5.87, 6.51], [6.1, 2.49, 5.01], [2.39, 9.2, 7.83], [2.42, 0.2, 0.76], [6.89, 7.79, 4.3], [9.27, 3.43, 10.05], [7.15, 2.17, 9.11], [2.37, 3.02, 7.65], [5.12, 5.13, 0.69], [1.02, 1.64, 5.93], [7.93, 0.03, 7.92], [0.06, 4.16, 7.65], [0.72, 6.46, 0.89], [7.53, 4.4, 0.1], [4.34, 7.74, 7.1], [8.94, 9.92, 2.37], [2.32, 6.42, 2.78], [4.92, 3.13, 8.54], [6.68, 0.46, 2.52], [9.36, 8.17, 0.69], [1.81, 0.1, 4.05], [0.74, 7.45, 7.17], [7.22, 9.4, 0.62], [8.53, 5.24, 8.48], [6.13, 0.33, 6.35], [8.97, 5.8, 0.12]], "Ca": [[5.28, 2.25, 0.77], [4.33, 0.11, 8.9], [7.87, 3.73, 2.81], [2.74, 3.57, 4.64], [7.34, 7.81, 8.48], [8.59, 2.93, 6.28], [4.68, 8.3, 1.54], [0.12, 0.76, 8.78], [9.78, 9.41, 5.63]], "N": [[1.25, 7.08, 2.1], [10.33, 4.65, 6.32], [8.97, 4.53, 0.78], [9.9, 9.06, 1.7], [7.61, 10.01, 1.86], [7.81, 5.72, 9.65], [1.54, 5.48, 0.18], [5.76, 2.03, 8.84], [1.08, 1.27, 4.41], [3.65, 8.61, 7.92], [5.9, 7.17, 3.65], [2.13, 2.27, 6.48], [7.76, 3.03, 10.01], [1.4, 3.94, 8.2], [9.91, 6.89, 0.37], [4.96, 6.36, 0.05], [9.42, 4.13, 8.6]], "O": [[5.0, 10.33, 5.78], [10.29, 7.12, 6.19], [6.73, 1.46, 5.84], [6.76, 3.6, 4.87], [4.84, 2.1, 4.47], [0.87, 6.68, 8.29], [10.23, 1.86, 2.0], [6.04, 9.52, 10.48], [5.57, 10.32, 3.16], [1.15, 9.39, 3.73], [6.67, 10.12, 7.4], [6.75, 1.77, 2.43], [1.78, 2.92, 1.28], [6.32, 4.48, 1.0], [4.21, 7.6, 5.75], [4.21, 5.11, 4.81], [8.9, 9.6, 7.88], [5.38, 6.94, 7.75], [9.27, 2.73, 4.22], [8.11, 1.28, 8.46], [8.54, 6.06, 7.34], [3.15, 0.05, 3.94], [8.18, 8.53, 0.06], [2.32, 5.03, 2.71], [10.32, 1.23, 6.52], [7.82, 8.38, 4.9], [2.08, 10.3, 8.53], [3.66, 0.66, 0.58], [3.58, 2.85, 8.34], [1.21, 0.77, 0.48], [1.31, 8.66, 6.98], [10.34, 2.52, 10.23], [3.23, 5.77, 8.47], [4.02, 4.23, 0.95], [3.33, 7.14, 3.34], [5.41, 4.44, 8.57], [2.3, 9.37, 1.35], [9.23, 0.11, 3.56]], "Si": [[10.08, 1.56, 3.55], [4.51, 6.62, 4.48], [2.38, 4.38, 1.19], [4.62, 0.47, 4.33], [4.77, 5.92, 8.9], [1.75, 5.44, 8.93], [1.04, 8.76, 2.22]]}}, "density": {"method": "The volume that VASP's r²SCAN+rVV10 gave after the learned potential's quench.", "known_error": "It was 4% from the measured density (root mean square) in 45 oxide glasses and dense films.", "g_per_cm3": 2.45}, "thermal_conductivity": {"method": "Calculated by the harmonic theory of Allen and Feldman, in r²SCAN+rVV10 without spin, by our plane-wave PAW DFT code. That relaxed the cell's atoms again at its volume, to 0.003 eV/Å, and found its force constants by perturbation theory, at 500 eV and Γ. They were interpolated to 4×4×4 wavevectors, with the long-ranged forces of the Born charges. A mode's diffusivity sums its couplings to the others by the heat flux, and we gave that sum's delta function a Gaussian's standard deviation of 1.9 meV, which is four spacings of the lower half of the modes. The modes have Bose–Einstein statistics, and the structure is frozen at every temperature. Anharmonicity, the long free paths of sound waves, any electrons' heat and a film's interfaces are left out.", "known_error": "It usually reads low, and it failed its check on films. For about 55 bulk oxide glasses at room temperature, it gave a median 0.8 of the measured value, and 0.65 to 1.1 for eight in ten. About a quarter of those were measured as diffusivities, which we multiplied by our own heat capacities. For 19 oxide and nitride films the median was 0.8 too, but that range was 0.5 to 1.6, and it predicted the changes between one laboratory's films no better than assuming none. In–Zn and In–Ga–Zn oxides read 0.45 to 0.75, and no oxide of Hf or Zr could be checked. Other temperatures are nearly unchecked, and the cold values can be much lower still, as Si₃N₄'s was at 100 K.", "at_300_k_w_per_m_k": 0.749, "along_x_y_and_z_at_300_k_w_per_m_k": [0.929, 0.732, 0.585], "by_temperature_w_per_m_k": {"100 K": 0.378, "150 K": 0.512, "200 K": 0.611, "250 K": 0.688, "300 K": 0.749, "400 K": 0.839, "500 K": 0.901, "600 K": 0.944}}, "dielectric_response": {"method": "Perturbation theory in r²SCAN+rVV10 by our DFT code, on a shifted 2×2×2 mesh, with the ions' part from the harmonic modes at Γ. One soft mode can dominate that part in a cell.", "known_error": "These weren't themselves checked against measurements. In 356 oxide cells both constants were a median 2% above those of a method in VASP, whose static constant erred by about 25% against measured oxides. That one was 1.6 to 1.8 times too high for five of nine films with much La or Zr, and only 0.4 to 0.6 of the four highest measured constants, those of Nb₂O₅, SrTa₂O₆, LaLuO₃ and a bismuth borate.", "electronic_dielectric_constant": 2.86, "static_dielectric_constant": 7.68, "mean_born_charges_e": {"B": 2.07, "Ca": 2.43, "N": -2.0, "O": -1.75, "Si": 3.27}}, "notes_on_the_results": {"caution": ["In this cell, as last relaxed in r²SCAN+rVV10 by our DFT code, boron has only two neighbours within 2 Å at 1 of 27 sites. The learned potential's fast quench often leaves such atoms, which a real glass needn't have. In r²SCAN+rVV10, cells with them typically have a harmonic mode at 1,800 to 2,100 cm⁻¹, which cells without them lack."]}, "run_times": ["r²SCAN+rVV10 relaxation, perturbation theory with a field and Allen–Feldman sums in our DFT code (98 atoms): 338 s on 16 vCPUs (AMD EPYC)."]}